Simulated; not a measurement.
{"formula": "Zn2Te3O8", "space_group": "C2/c", "property": "relaxed structure and ground state", "method": {"name": "B3LYP", "program": "dft", "in_general": "The crystal is relaxed with density functional theory in a plane-wave PAW code, using B3LYP, a hybrid functional that was fitted to molecules, with a fifth of exact exchange, with spin. DFT starts from a learned potential's guess (PET-MAD or PET-OMat) where that lies near the starting structure, and from the starting structure too where the guess goes far. A few collinear magnetic orders are tried wherever a moment survives, and the relaxation keeps the starting symmetry unless such an order lowers it. All this is at 0 K, for perfectly ordered crystals, without zero-point energy, spin–orbit coupling, a Hubbard U or long-range dispersion forces. Here r²SCAN relaxes each crystal first and searches its magnetic orders. B3LYP then relaxes it again on a coarser k-mesh, and its energy is corrected to the usual mesh by the change that r²SCAN shows between the two. In HSE06, where we tested it, that leaves an error of about 2 meV per atom in an insulator, and up to 20 in a metal. Where both functionals give a crystal no moments and a gap of over 0.15 eV, and r²SCAN shows that the coarser mesh displaces its structure, that is corrected in the same way."}, "values": {"volume_Å3_per_atom": 16.72, "density_g_per_cm3": 4.9, "formation_energy_eV_per_atom": -1.203, "band_gap_eV": 5.17, "least_direct_gap_eV": 5.18, "magnetic_order": "none"}, "structure": {"cell": {"a": 14.06, "b": 5.134, "c": 12.284, "beta": 101.33}, "sites": [["Zn", "8f", 0.2146, 0.2398, 0.3346], ["Te", "4e", 0, 0.9316, 0.25], ["Te", "8f", 0.1439, 0.2209, 0.0578], ["O", "8f", 0.0815, 0.1493, 0.3494], ["O", "8f", 0.0997, 0.0454, 0.6435], ["O", "8f", 0.2049, 0.4202, 0.1826], ["O", "8f", 0.2472, 0.5139, 0.4513]], "relaxed_in": "B3LYP", "starting_structure": "a measured one from the Crystallography Open Database", "before_relaxation": {"space_group": "C2/c", "cell": {"a": 12.71, "b": 5.21, "c": 11.82, "beta": 100}, "sites": [["Zn", "8f", 0.228, 0.2112, 0.3455], ["Te", "4e", 0, 0.8615, 0.25], ["Te", "8f", 0.1368, 0.196, 0.0544], ["O", "8f", 0.0788, 0.072, 0.356], ["O", "8f", 0.112, 0.12, 0.638], ["O", "8f", 0.197, 0.376, 0.1883], ["O", "8f", 0.239, 0.5, 0.465]]}}, "measured": ["Measured at an unlisted temperature: a = 12.710 Å, b = 5.210 Å, c = 11.820 Å and β = 100.00° (Naturwissenschaften 53, 273, 1966; COD 1528555). The relaxed volume is 12.8% larger. In the measured cell, the relaxed fractional coordinates put every atom within 0.43 Å of its measured place."], "notes_on_the_results": {"notes": ["Relaxed Zn₂Te₃O₈: space group C2/c, 26 atoms in the primitive cell, 16.72 Å³ per atom, 4.90 g/cm³", "Neighbours: Zn has 4 O at 1.97 to 2.06 Å [ZnO₄ tetrahedron, angles 101 to 126°]. Te1 has 4 O (2 at 1.87 and 2 at 2.10 Å, the nearest two 107° apart). Te2 has 3 O (1 at 1.88 and 2 at 1.90 Å) [TeO₃ trigonal pyramid]. O1 and O4 have 1 Te at 1.87 to 1.88 Å and 1 Zn at 1.97 to 2.00 Å (Te–O–Zn 115 to 123°). O2 has 2 Te at 1.90 and 2.10 Å (136° apart). O3 has 1 Te at 1.90 Å and 2 Zn at 2.03 and 2.06 Å. The shortest Zn–Zn distance is 3.56 Å.", "The strongest bonds, judged by their lengths, form layers, and the shortest contact between those is Te–O at 2.53 Å.", "Formation energy: −1.203 eV per atom, from hcp Zn (space group P6_3/mmc), trigonal Te (space group P3_121) and O₂ molecules.", "Magnetism: no moments.", "r²SCAN had relaxed the crystal to 14.79 Å³ per atom.", "Band gap (B3LYP): 5.17 eV, indirect, from a point near k = (0, 0.48, 0) to the zone-boundary point k = (0.5, 0.5, −0.5). The least direct gap is 5.18 eV, at the zone-boundary point k = (0.5, 0.5, −0.5). On this structure r²SCAN's gap is 3.94 eV, and its least direct gap is 3.95 eV. Here k is in the reciprocal axes of the conventional cell."]}, "run_times": {"this_calculation": ["r²SCAN single point, 3 runs (26 atoms): from 10 s (9 k-points) to 49 s (98 k-points) on 4 vCPUs, summing to 77 s.", "r²SCAN single point (26 atoms, 96 k-points): 8 s on 16 vCPUs (AMD EPYC).", "r²SCAN relaxation (26 atoms, 24 k-points, 9 steps): 37 s on 4 vCPUs (Intel Xeon 6975P-C).", "B3LYP relaxation, 2 runs (26 atoms, 9 k-points): 44 s (7 steps) and 46 s (10 steps) on 16 vCPUs (AMD EPYC).", "r²SCAN single point with band energies, 2 runs (26 atoms, 24 k-points): 6 s (bands at 15 k-points) and 15 s (bands at 61 k-points) on 16 vCPUs (AMD EPYC).", "B3LYP single point with band energies (26 atoms, 15 k-points, bands at 3 k-points): 23 s on 16 vCPUs (AMD EPYC).", "Together these used 45 vCPU-minutes."]}}